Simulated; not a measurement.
{"formula": "Ca4YO(BO3)3", "space_group": "Cm", "property": "Raman spectrum", "method": {"name": "harmonic modes at Γ, from force constants, Born charges and Raman tensors by perturbation theory in r²SCAN, with Placzek's formula for a powder's areas at 532 nm and 300 K, off resonance", "program": "The DFT code, with our own scripts for the modes, their symmetries and their areas", "known_error": "In our tests on 40 insulators, half of 110 measured Raman lines were met within 1.4%, and nine in ten within 7%; the line of largest area was the one that is measured strongest in 8 of 10 crystals (whose spectra we took from memory), and no efficiency was set against a measured one."}, "notes": ["Strongest means of largest area. Widths aren't calculated, and a narrow line may stand taller.", "Only a few kinds of bond are examined in naming a mode's motion, so it may also stretch others.", "The remaining notes are on the crystal's structure and ground state.", "The gap in r²SCAN is typically 20 to 30% too narrow, by our tests."], "structure": {"cell": {"a": 8.056, "b": 15.989, "c": 3.524, "beta": 101.22}, "sites": [["Ca", "4b", 0, 0.1121, 0], ["Ca", "4b", 0.1206, 0.317, 0.326], ["Y", "2a", 0.3615, 0, 0.6756], ["B", "2a", 0.7316, 0, 0.3722], ["B", "4b", 0.3081, 0.194, 0.7538], ["O", "2a", 0.1898, 0, 0.0958], ["O", "2a", 0.557, 0, 0.2762], ["O", "4b", 0.1494, 0.1729, 0.5569], ["O", "4b", 0.3179, 0.4254, 0.4201], ["O", "4b", 0.3297, 0.2684, 0.9514], ["O", "4b", 0.4442, 0.1411, 0.7492]], "relaxed_in": "r²SCAN", "starting_structure": "a calculated one from the Materials Project"}, "values": {"lines_allowed_by_symmetry": 51, "strongest_line_cm-1": 940, "strongest_line_percent_of_area": 14, "strongest_line_efficiency_1e-9_per_cm_per_sr": 11, "total_efficiency_1e-9_per_cm_per_sr": 78, "lines": [{"frequency_cm-1": 61, "symmetry": "A″", "area_percent_of_strongest": 13, "kinetic_energy_and_motion": "O 53%, Ca 30%, Y 17%"}, {"frequency_cm-1": 105, "symmetry": "A′", "area_percent_of_strongest": 24, "kinetic_energy_and_motion": "O 44%, Ca 34%, Y 19%"}, {"frequency_cm-1": 106, "symmetry": "A″", "area_percent_of_strongest": 13, "kinetic_energy_and_motion": "Ca 60%, O 38%"}, {"frequency_cm-1": 121, "symmetry": "A′", "area_percent_of_strongest": 7, "kinetic_energy_and_motion": "Y 43%, Ca 39%, O 17%"}, {"frequency_cm-1": 133, "symmetry": "A′", "area_percent_of_strongest": 24, "kinetic_energy_and_motion": "O 44%, Ca 38%"}, {"frequency_cm-1": 139, "symmetry": "A″", "area_percent_of_strongest": 6, "kinetic_energy_and_motion": "Ca 53%, O 40%"}, {"frequency_cm-1": 144, "symmetry": "A″", "area_percent_of_strongest": 17, "kinetic_energy_and_motion": "Ca 57%, O 42%"}, {"frequency_cm-1": 170, "symmetry": "A′", "area_percent_of_strongest": 25, "kinetic_energy_and_motion": "Ca 43%, Y 42%"}, {"frequency_cm-1": 175, "symmetry": "A′", "area_percent_of_strongest": 11, "kinetic_energy_and_motion": "O 61%, Ca 35%"}, {"frequency_cm-1": 176, "symmetry": "A″", "area_percent_of_strongest": 5, "kinetic_energy_and_motion": "O 58%, Y 30%"}, {"frequency_cm-1": 200, "symmetry": "A″", "area_percent_of_strongest": 4, "kinetic_energy_and_motion": "Ca 69%, O 22%"}, {"frequency_cm-1": 213, "symmetry": "A″", "area_percent_of_strongest": 6, "kinetic_energy_and_motion": "O 55%, Ca 35%"}, {"frequency_cm-1": 239, "symmetry": "A″", "area_percent_of_strongest": 9, "kinetic_energy_and_motion": "O 65%, Ca 24%; shifts BO₃ groups"}, {"frequency_cm-1": 245, "symmetry": "A′", "area_percent_of_strongest": 23, "kinetic_energy_and_motion": "O 51%, Ca 39%"}, {"frequency_cm-1": 247, "symmetry": "A″", "area_percent_of_strongest": 10, "kinetic_energy_and_motion": "O 56%, Ca 32%"}, {"frequency_cm-1": 252, "symmetry": "A′", "area_percent_of_strongest": 35, "kinetic_energy_and_motion": "O 74%, Ca 18%"}, {"frequency_cm-1": 255, "symmetry": "A′", "area_percent_of_strongest": 11, "kinetic_energy_and_motion": "O 68%; stretches Y–O"}, {"frequency_cm-1": 263, "symmetry": "A′", "area_percent_of_strongest": 14, "kinetic_energy_and_motion": "O 56%, Ca 39%"}, {"frequency_cm-1": 271, "symmetry": "A″", "area_percent_of_strongest": 12, "kinetic_energy_and_motion": "O 81%, Ca 17%; turns BO₃ groups"}, {"frequency_cm-1": 283, "symmetry": "A′", "area_percent_of_strongest": 8, "kinetic_energy_and_motion": "Ca 61%, O 33%"}, {"frequency_cm-1": 296, "symmetry": "A″", "area_percent_of_strongest": 19, "kinetic_energy_and_motion": "O 65%, Ca 29%"}, {"frequency_cm-1": 301, "symmetry": "A′", "area_percent_of_strongest": 15, "kinetic_energy_and_motion": "O 49%, Ca 43%"}, {"frequency_cm-1": 302, "symmetry": "A″", "area_percent_of_strongest": 16, "kinetic_energy_and_motion": "O 66%, Ca 27%"}, {"frequency_cm-1": 305, "symmetry": "A′", "area_percent_of_strongest": 10, "kinetic_energy_and_motion": "O 41%, Ca 37%, Y 17%"}, {"frequency_cm-1": 305, "symmetry": "A″", "area_percent_of_strongest": 5, "kinetic_energy_and_motion": "Ca 51%, O 37%"}, {"frequency_cm-1": 310, "symmetry": "A′", "area_percent_of_strongest": 22, "kinetic_energy_and_motion": "O 73%, Ca 21%"}, {"frequency_cm-1": 311, "symmetry": "A″", "area_percent_of_strongest": 10, "kinetic_energy_and_motion": "O 73%, Ca 24%; turns BO₃ groups"}, {"frequency_cm-1": 321, "symmetry": "A′", "area_percent_of_strongest": 7, "kinetic_energy_and_motion": "O 58%, Ca 33%"}, {"frequency_cm-1": 328, "symmetry": "A″", "area_percent_of_strongest": 11, "kinetic_energy_and_motion": "O 57%, Ca 38%"}, {"frequency_cm-1": 338, "symmetry": "A′", "area_percent_of_strongest": 19, "kinetic_energy_and_motion": "O 67%, Ca 27%"}, {"frequency_cm-1": 373, "symmetry": "A′", "area_percent_of_strongest": 56, "kinetic_energy_and_motion": "O 94%; stretches Y–O"}, {"frequency_cm-1": 380, "symmetry": "A″", "area_percent_of_strongest": 10, "kinetic_energy_and_motion": "O 84%"}, {"frequency_cm-1": 461, "symmetry": "A′", "area_percent_of_strongest": 12, "kinetic_energy_and_motion": "O 93%; stretches Y–O"}, {"frequency_cm-1": 590, "symmetry": "A″", "area_percent_of_strongest": 5, "kinetic_energy_and_motion": "O 90%; bends BO₃ groups"}, {"frequency_cm-1": 597, "symmetry": "A″", "area_percent_of_strongest": 8, "kinetic_energy_and_motion": "O 90%; bends BO₃ groups"}, {"frequency_cm-1": 602, "symmetry": "A′", "area_percent_of_strongest": 1, "kinetic_energy_and_motion": "O 89%; bends BO₃ groups"}, {"frequency_cm-1": 609, "symmetry": "A′", "area_percent_of_strongest": 14, "kinetic_energy_and_motion": "O 91%; bends BO₃ groups"}, {"frequency_cm-1": 623, "symmetry": "A″", "area_percent_of_strongest": 1, "kinetic_energy_and_motion": "O 93%; bends BO₃ groups"}, {"frequency_cm-1": 631, "symmetry": "A′", "area_percent_of_strongest": 5, "kinetic_energy_and_motion": "O 89%; bends BO₃ groups"}, {"frequency_cm-1": 738, "symmetry": "A′", "area_percent_of_strongest": "<1", "kinetic_energy_and_motion": "B 79%, O 21%; bends BO₃ groups"}, {"frequency_cm-1": 745, "symmetry": "A″", "area_percent_of_strongest": "<1", "kinetic_energy_and_motion": "B 80%, O 20%; bends BO₃ groups"}, {"frequency_cm-1": 747, "symmetry": "A′", "area_percent_of_strongest": 3, "kinetic_energy_and_motion": "B 78%, O 21%; bends BO₃ groups"}, {"frequency_cm-1": 937, "symmetry": "A″", "area_percent_of_strongest": 2, "kinetic_energy_and_motion": "O 99%; stretches B–O symmetrically"}, {"frequency_cm-1": 940, "symmetry": "A′", "area_percent_of_strongest": 100, "kinetic_energy_and_motion": "O 99%; stretches B–O symmetrically"}, {"frequency_cm-1": 951, "symmetry": "A′", "area_percent_of_strongest": 44, "kinetic_energy_and_motion": "O 100%; stretches B–O symmetrically"}, {"frequency_cm-1": 1231, "symmetry": "A′", "area_percent_of_strongest": 7, "kinetic_energy_and_motion": "B 75%, O 25%; stretches B–O antisymmetrically"}, {"frequency_cm-1": 1259, "symmetry": "A″", "area_percent_of_strongest": 1, "kinetic_energy_and_motion": "B 75%, O 25%; stretches B–O antisymmetrically"}, {"frequency_cm-1": 1272, "symmetry": "A′", "area_percent_of_strongest": 1, "kinetic_energy_and_motion": "B 73%, O 27%; stretches B–O antisymmetrically"}, {"frequency_cm-1": 1293, "symmetry": "A″", "area_percent_of_strongest": "<1", "kinetic_energy_and_motion": "B 75%, O 25%; stretches B–O antisymmetrically"}, {"frequency_cm-1": 1316, "symmetry": "A′", "area_percent_of_strongest": 11, "kinetic_energy_and_motion": "B 72%, O 28%; stretches B–O antisymmetrically"}, {"frequency_cm-1": 1356, "symmetry": "A″", "area_percent_of_strongest": 1, "kinetic_energy_and_motion": "B 70%, O 29%; stretches B–O antisymmetrically"}], "optical_modes_by_where_symmetry_allows_them": {"Raman and infrared": "27A′ + 24A″"}, "mean_electronic_permittivity": 3.02}, "ground_state": {"method": "r²SCAN", "program": "dft", "energy_above_hull_meV_per_atom": 2, "magnetic_order": "none"}, "notes_on_the_results": {"notes": ["In the vibration at 940 cm⁻¹, with the largest move of an atom taken as 0.1 Å, the first-order changes of length include 0.00 to +0.11 Å for B–O (1.37 to 1.39 Å long), −0.04 to 0.00 Å for Y–O (2.21 to 2.38 Å long, and changing most at 2.35) and −0.09 to +0.02 Å for Ca–O (2.31 to 2.62 Å long, and changing most at 2.31).", "For the three strongest lines, the sites with at least 15% of the kinetic energy are: O5 (33%), O3 (33%) and O6 (33%) in the A′ line at 940 cm⁻¹; O1 (87%) in the A′ line at 373 cm⁻¹; O4 (64%) and O2 (36%) in the A′ line at 951 cm⁻¹. An element's sites are numbered in the structure's order.", "Polar modes are given at their transverse frequencies, with only the Raman area that is scattered within about 15 cm⁻¹ of those. Their longitudinal and oblique waves scatter at other frequencies, up to 1364 cm⁻¹, and are left out of the lines, the total and the shares.", "A separate calculation of its harmonic spectrum, by frozen waves, found no imaginary mode at its own wavevectors."]}, "run_times": {"this_property": ["r²SCAN DFPT Γ-point phonons, permittivity and Born charges with their ground state (18 atoms, 48 k-points, further k-points of its own for the field's response): 55 s on 16 vCPUs (AMD EPYC).", "r²SCAN DFPT Raman tensors and χ⁽²⁾ with their ground state (18 atoms, 20 k-points, 54-point k-mesh for the density and further k-points of its own for the field's response): 84 s on 16 vCPUs (AMD EPYC).", "Together these used 37 vCPU-minutes."]}}